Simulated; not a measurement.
{"formula": "VSe2", "space_group": "P-3m1", "property": "the optical frequencies, with the atoms that move in each", "method": {"name": "lattice dynamics at Γ, starting from the crystal as relaxed in optB88-vdW", "program": "VASP 6.6.1", "run_in": "optB88-vdW", "as_run": ["VASP calculated the vibrations at Γ from displacements in optB88-vdW, for the relaxed crystal, in its magnetic order."], "in_general": "The harmonic frequencies at the zone centre of the primitive cell are calculated in the ground state's own method and magnetic order, for a metal or an insulator. They leave out the longitudinal shift, anharmonicity and the rest of the zone, so they can't show that a crystal is stable. Against 15 or more crystals' measurements, r²SCAN's and HSE06's highest frequency was typically 2 or 3% off, more if soft. Our DFT code gives the force constants, or VASP the forces on displaced atoms, from which our own scripts take them. The scripts impose the crystal's symmetry and the acoustic sum rule, and find the modes.", "caveats": ["The ground state's runs didn't search the filling of the open d or f shell, so a state of lower energy, perhaps with a gap, may have been missed."]}, "notes": ["VASP calculated the vibrations at Γ from displacements in optB88-vdW, for the relaxed crystal, in its magnetic order."], "structure": {"cell": {"a": 3.374, "c": 6.213}, "sites": [["V", "1a", 0, 0, 0], ["Se", "2d", "1/3", "2/3", 0.2521]], "relaxed_in": "optB88-vdW", "starting_structure": "a calculated one from the Materials Project"}, "values": {"lowest_optical_vibration_at_Γ_in_cm⁻¹": 140, "highest_vibration_at_Γ_without_the_longitudinal_shift_in_cm⁻¹": 323}, "notes_on_the_results": {"notes": ["Optical vibrations at Γ in cm⁻¹, each with the element that has the largest share of its kinetic energy: 140 (×2, 100% Se), 172 (×2, 76% V), 209 (100% Se), 323 (76% V).", "Each element's frequency in cm⁻¹, if one of its atoms moved in every primitive cell, all in step, with the other atoms held, as a root mean square over sites and directions: V 203 and Se 143. That leaves out the forces between an atom and its own copies, the nearest 3.4 Å away, so an atom that moved alone could be far faster. The root mean square of all the frequencies at Γ, with the three acoustic ones as zero, is 165 cm⁻¹."]}, "run_times": {"this_calculation": ["VASP, optB88-vdW forces in one displaced cell for Γ phonons, 3 runs (3 atoms, 3,993 k-points, spin-polarised): 4.3 to 6.0 min each on 16 vCPUs, summing to 16 min."]}}